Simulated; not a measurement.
{"formula": "AlHf4N3", "space_group": "P6_3/mmc", "property": "core-level shift in X-ray photoemission", "of": {"line": "Hf 4f", "reference": "hafnium, in space group 194"}, "method": {"name": "r²SCAN without spin–orbit coupling, with a core electron lifted to the Fermi level on one atom in a supercell of 144 atoms, and the valence electrons relaxed (ΔSCF). Our own script subtracts the reference crystal's result", "program": "VASP 6.6.1", "known_error": "In our tests on 43 lines of metals it missed the measured shifts by 0.3 eV on average, and Pd's and Pt's in intermetallics were about 0.6 too high."}, "notes": ["The sites of Hf are numbered as the structure lists them, and a value without a site is the mean over its atoms.", "A positive shift is a higher binding energy than the reference's. The initial-state part is from the level's depth in the ground state, and the screening part is positive where the hole is screened less well than in the reference. Satellites, vibrations and surfaces are left out.", "The level's depth is from the crystal's own cell, and the screening part from two runs of the supercell with the same settings, with the hole and without. There the hole's atom is a species of its own, and the others may have softer PAW files.", "The reference was calculated at its measured structure."], "values": {"binding_energy_from_the_fermi_level_eV": 14.92, "binding_energy_shift_eV": 0.72, "initial_state_part_eV": 0.53, "screening_part_eV": 0.19, "binding_energy_from_the_fermi_level_by_site_eV": {"Hf1": 14.52, "Hf2": 15.31}, "binding_energy_shift_by_site_eV": {"Hf1": 0.32, "Hf2": 1.12}, "initial_state_part_by_site_eV": {"Hf1": 0.15, "Hf2": 0.92}, "screening_part_by_site_eV": {"Hf1": 0.17, "Hf2": 0.2}, "counted_from": "the Fermi level", "reference_counted_from": "the Fermi level"}, "structure": {"cell": {"a": 3.187, "c": 24.76}, "sites": [["Al", "2c", "1/3", "2/3", 0.25], ["Hf", "4e", 0, 0, 0.1578], ["Hf", "4f", "1/3", "2/3", 0.0549], ["N", "2a", 0, 0, 0], ["N", "4f", "1/3", "2/3", 0.6048]], "relaxed_in": "r²SCAN", "starting_structure": "a calculated one, made by putting other elements into a structure from the Materials Project or the Crystallography Open Database and relaxing it with the learned potential PET-OMat"}, "ground_state": {"method": "r²SCAN", "program": "our DFT code", "energy_above_hull_meV_per_atom": 21, "magnetic_order": "none"}, "run_times": {"this_property": ["VASP, r²SCAN ground state with its core levels, 2 runs: 29 s (2 atoms, 5,733 k-points) and 2.8 min (16 atoms, 512 k-points) on 16 vCPUs.", "VASP, r²SCAN ΔSCF core-level binding energy from a ground state and a core-hole run, 3 runs: from 8.0 min (36 atoms, 48 k-points) to 5.7 h (144 atoms, 32 k-points) on 16 vCPUs (AMD EPYC), summing to 8.2 h.", "Together these used 132 vCPU-hours.", "Its runs, timed or not, include those on its reference."]}}